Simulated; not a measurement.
{"formula": "RbLaTa2O7", "space_group": "P4/mmm", "property": "elastic stiffness", "method": {"name": "r²SCAN, from the stresses under strains of about 1% with the atoms relaxed, at 0 K", "program": "dft", "known_error": "In our tests of r²SCAN on semiconductors and insulators without moments, the bulk modulus was typically 6% from the measured one (167 crystals), and the shear modulus 4%, mostly too high (57)."}, "notes": ["The constants are the independent ones, in Voigt's notation, with x along a and y in the plane of a and b.", "The first three moduli are a polycrystal's, as Hill's means of Reuss's and Voigt's bounds, and they give the sound speeds and the Debye temperature. The hydrostatic bulk modulus is a single crystal's, in the limit of zero pressure. The minimum conductivity is Cahill's estimate of what vibrations alone would carry in the same solid fully disordered, at high temperature, and isn't the crystal's.", "An elastically stable crystal can still have unstable vibrations.", "The values leave out spin–orbit coupling.", "The remaining notes are on the crystal's structure and ground state.", "The gap in r²SCAN is typically 20 to 30% too narrow, by our tests."], "caution": "Some of these results are doubtful; see the notes after them.", "structure": {"cell": {"a": 3.876, "c": 11.238}, "sites": [["Rb", "1a", 0, 0, 0], ["La", "1b", 0, 0, 0.5], ["Ta", "2h", 0.5, 0.5, 0.2961], ["O", "1d", 0.5, 0.5, 0.5], ["O", "2h", 0.5, 0.5, 0.1375], ["O", "4i", 0, 0.5, 0.3345]], "relaxed_in": "r²SCAN", "starting_structure": "a calculated one from the Materials Project"}, "values": {"bulk_modulus_GPa": 87.0, "shear_modulus_GPa": 31.9, "young_modulus_GPa": 85.2, "poisson_ratio": 0.34, "elastically_stable": true, "elastic_constants_GPa": {"C11": 259, "C12": 9.3, "C13": 47.5, "C33": 104, "C44": 6.3, "C66": 64.4}, "density_g_per_cm3": 6.87, "hydrostatic_bulk_modulus_GPa": 81.7, "bulk_modulus_bounds_GPa": [81.7, 92.4], "shear_modulus_bounds_GPa": [13.8, 50.0], "universal_anisotropy_index": 13, "bulk_over_shear_modulus": 2.73, "young_moduli_along_x_y_z_GPa": [237, 237, 87.0], "linear_compressibilities_along_x_y_z_per_TPa": [2.41, 2.41, 7.43], "longitudinal_sound_speed_km_per_s": 4.34, "transverse_sound_speed_km_per_s": 2.15, "mean_sound_speed_km_per_s": 2.42, "debye_temperature_K": 290, "minimum_lattice_thermal_conductivity_W_per_m_K": 0.78}, "ground_state": {"method": "r²SCAN", "program": "dft", "energy_above_hull_meV_per_atom": 14, "magnetic_order": "none"}, "notes_on_the_results": {"notes": ["The crystal is so anisotropic that its polycrystal's shear modulus, and what follows from that, is only a rough guide."]}, "run_times": {"this_property": ["r²SCAN relaxation in a fixed cell for the elastic constants, 3 runs (11 atoms, 128 k-points, 5 steps): 11 to 14 s each on 16 vCPUs (AMD EPYC), summing to 38 s.", "r²SCAN relaxation in a fixed cell for the elastic constants, 2 runs (11 atoms, 128 k-points): 10 s (3 steps) and 20 s (5 steps) on 4 vCPUs (AMD EPYC).", "Together these used 12 vCPU-minutes."]}}